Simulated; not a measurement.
{"formula": "Sc3InN", "space_group": "Pm-3m", "property": "dilute substitutional solute", "of": {"solute": "Al"}, "method": {"name": "r²SCAN supercell, relaxed in a fixed cell and corrected for its strain", "program": "dft", "known_error": "In pure non-magnetic metals, plain r²SCAN missed 22 measured heats of solution by 0.13 eV on average and up to 0.5, 32 changes of volume by 0.6 Å³ and up to 3.8, with transition metals' the worst, and 18 bindings with a vacancy by 0.07 eV and up to 0.2, and all three heats at saturation were 0.3 to 0.7 eV too high; no compound was checked."}, "notes": ["One atom of Al took the place of one of In or Sc or N in a supercell of 50 atoms that repeats every 10.0 Å, and the atoms were relaxed in the fixed cell. Each of three unlike sites was calculated.", "Only the kinds of vacancy beside the solute were calculated, and the host's commonest may be another."], "values": {"replaces": "In", "heat_of_solution_from_its_element_eV": -1.59, "chemical_potential_of_the_replaced_atom_for_that_heat_from_its_element_eV": -1.95, "heat_of_solution_at_saturation_eV": -0.01, "change_of_volume_Å3_per_solute_atom": -3.1, "strongest_binding_with_a_neighbouring_vacancy_that_is_not_rare_at_that_chemical_potential_eV": -0.07, "that_vacancy_is_of": "Sc"}, "structure": {"cell": {"a": 4.455}, "sites": [["Sc", "3c", 0, 0.5, 0.5], ["In", "1a", 0, 0, 0], ["N", "1b", 0.5, 0.5, 0.5]], "relaxed_in": "r²SCAN", "starting_structure": "a measured one from the Crystallography Open Database"}, "ground_state": {"method": "r²SCAN", "program": "dft", "energy_above_hull_meV_per_atom": 0, "magnetic_order": "none"}, "notes_on_the_results": {"notes": ["Its heat of solution on In is −1.59 eV, counted from fcc Al (space group Fm-3m), so dissolving it gives off heat. That is for the growth of the host that favours the solute most, with a chemical potential, counted from the element at 0 K, of −1.95 eV for In, in equilibrium with elemental Sc and solid Sc₆N₅ from Alexandria. The heat would be 1.29 eV on Sc and 2.99 eV on N, in the growth that favours each. So those differences needn't be site preferences. The Al prefers the site of In to that of Sc by 3.74 eV where the host is grown poorest in In, the site of In to that of Sc by 1.20 eV where it is poorest in Sc, and the site of In to that of Sc by 3.32 eV where it is poorest in N. At saturation the heat on In is −0.01 eV, with chemical potentials, counted from the elements at 0 K, of −1.18 eV for Al and −1.55 eV for In, in equilibrium with solid Sc₃AlN (structure by analogy). That heat depends on how stable solid Sc₃AlN really is, for which only a predicted structure was used. With little or no cost even then, it may dissolve far beyond the dilute limit, or form a compound that isn't listed.", "With the Al on In, relaxing moves the nearest atoms: 12 Sc by 0.03 Å inwards. The Al stays on the site, and as nearest neighbours has 12 Sc at 3.12 Å. By the cell's stress and the host's bulk modulus, each atom of Al would shrink the crystal by 3.1 Å³, or 18% of a mean atom's volume. This state has no moments, and no run started with one on the solute.", "On Sc the Al would change the volume by −6.4 Å³, and has 2 N at 2.09 Å. On N it would change the volume by +34.1 Å³, and has 6 Sc at 2.45 Å.", "Its binding energy with a vacancy of Sc at 3.15 Å is −0.07 eV, so they repel. There the Al, which is on In, moves 0.06 Å away from the empty site. With other neighbours it is 0.04 eV for In at 4.45 Å. Each is counted from the solute and the vacancy in cells of their own, with every cell corrected for its strain. A lone vacancy takes 2.12 eV on Sc and 2.59 eV on In, in the growth for which the heat of solution is given. A kind that takes over 0.3 eV more than the cheapest is rare, and its binding doesn't count.", "No site between the atoms was calculated. Each cell was relaxed again after the Al, or a lone vacancy's neighbour, had been pushed 0.3 Å off its place, so that no symmetry could hold it. That gained no more than 0.02 eV. A lower form may still have been missed. Zero-point motion and the entropy of vibrations are left out."]}, "run_times": {"this_property": ["Choice of a supercell: 3 s on 16 vCPUs (AMD EPYC).", "r²SCAN single point, 3 runs (5 atoms, 1,800 k-points): 41 to 53 s each on 4 vCPUs (AMD EPYC), summing to 2.3 min.", "r²SCAN single point, 14 runs: from 50 s (49 atoms, 3×3×3 k-mesh, spin-polarised) to 13 min (49 atoms, 180 k-points, spin-polarised) on 16 vCPUs (AMD EPYC), summing to 43 min.", "r²SCAN relaxation in a fixed cell, 23 runs (3×3×3 k-mesh): from 24 s (50 atoms, 2 steps) to 5.1 min (49 atoms, spin-polarised, 5 steps) on 16 vCPUs (AMD EPYC), summing to 28 min.", "Together these used 19 vCPU-hours.", "Its runs, timed or not, include those on the perfect crystal, but not any shared ones behind its elements' energies and its competing phases."]}}